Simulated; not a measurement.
{"formula": "RhIr(BO3)2", "space_group": "R-3", "property": "orbital make-up of the electronic states", "method": {"name": "r²SCAN, with Löwdin's projections of the states", "program": "our DFT code", "known_error": "In our tests on 61 crystals, our DFT code and VASP agreed within 0.05 eV on a centre and 1 point on a share nine times in ten, but another choice of orbitals often changes a share by 10 to 60% of itself, and typically moves a centre by 0.1 eV, or by 0.3 for an early metal's d and 0.7 for a metal's p."}, "notes": ["Our DFT code projects the states on free atoms' orbitals, made orthogonal by Löwdin's method, and our own script averages over energy, so counts and shares are approximate.", "A shell's centre is the mean energy of the middle 80% of its filled states, over all its element's atoms, and its marks are the means around their 10% and 90% points. Its count includes its share of the bonds, so a formally empty shell has one too.", "What a shell has below the lowest energy that is counted, as in the 2s bands of N, O and F, is left out, so its count can be short.", "Energies are from the valence-band top, and states are counted down to −12 eV. A shell may have gaps between its marks, so its centre is a mean and needn't be a level. Weight in a distant band can pull a mark far out, and the centre too.", "The shares of the highest filled and the lowest empty state are means over any states that are degenerate with them. Those within 0.3 eV can differ, since a flatter band nearby can outweigh that state.", "The rest of the states lies in shells that aren't named, such as most elements' outer s, or in no orbital, as between the atoms. Most metals' empty p shells aren't projected on, so their neighbours' counts and shares take in part of that weight.", "These states are calculated without spin–orbit coupling, which would split Ir 5d.", "The remaining notes are on the crystal's structure and ground state.", "In our tests on compounds of Rh, Ir, Pd, Pt or Au with oxygen or a halogen, the gap in r²SCAN was typically 30 to 50% narrower than HSE06's, which may itself be too wide."], "values": {"filled_shells": {"Rh 4d": {"electrons_per_atom": 7.3, "centre_eV": -2.58, "lower_mark_eV": -7.3, "upper_mark_eV": -0.7}, "Ir 5d": {"electrons_per_atom": 7.1, "centre_eV": -2.34, "lower_mark_eV": -7.7, "upper_mark_eV": -0.2}, "B 2p": {"electrons_per_atom": 1.0, "centre_eV": -6.98, "lower_mark_eV": -8.5, "upper_mark_eV": -2.4}, "O 2p": {"electrons_per_atom": 4.9, "centre_eV": -5.66, "lower_mark_eV": -8.6, "upper_mark_eV": -2.4}}, "shares_within_0.3_eV_of_the_valence_band_top_percent": {"Ir 5d": 52, "O 2p": 30, "Rh 4d": 15, "B 2p": 2, "the rest": 1}, "shares_within_0.3_eV_of_the_conduction_band_bottom_percent": {"Rh 4d": 52, "O 2p": 20, "Ir 5d": 14, "B 2p": 2, "the rest": 12}, "shares_of_the_highest_filled_state_percent": {"Ir 5d": 51, "O 2p": 35, "Rh 4d": 12, "B 2p": 1, "the rest": 1}, "shares_of_the_lowest_empty_state_percent": {"Rh 4d": 47, "Ir 5d": 25, "O 2p": 13, "B 2p": 1, "the rest": 15}}, "structure": {"cell": {"a": 4.669, "c": 14.492}, "sites": [["Rh", "3a", 0, 0, 0], ["Ir", "3b", 0, 0, 0.5], ["B", "6c", 0, 0, 0.2503], ["O", "18f", 0.0006, 0.2943, 0.25]], "relaxed_in": "r²SCAN", "starting_structure": "a calculated one from the Open Quantum Materials Database"}, "ground_state": {"method": "r²SCAN", "program": "our DFT code", "energy_above_hull_meV_per_atom": 46, "magnetic_order": "none"}, "run_times": {"this_property": ["Our DFT code, r²SCAN single point with density of states (10 atoms, 7×7×7 k-mesh, 14×14×14 k-mesh for the density of states): 12 s on 16 vCPUs (AMD EPYC)."]}}